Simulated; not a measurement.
{"formula": "MgZn2Rh3O8", "space_group": "R-3m", "property": "band gap", "method": {"name": "HSE06, without phonons or spin–orbit coupling", "program": "dft", "known_error": "In our tests HSE06 left no gap in two magnets that are measured to have one of about 1 eV or more."}, "notes": ["The calculation keeps the crystal's symmetry, so it could miss a gap that needs orbitals or charges to order, or atoms to pair.", "Spin–orbit coupling, which is left out, can open a gap in a partly filled 4d or 5d shell.", "An atomic sphere holds only a third to three quarters of a 4d or 5d ion's spin.", "The remaining notes are on the crystal's structure and ground state.", "Without a U, r²SCAN can turn an insulating oxide or halide with moments into a metal.", "r²SCAN can give a metal moments that are too large, or that the real one lacks, and can choose the wrong order."], "caution": "The crystal's structure or ground state is in some doubt; see the notes after the results.", "structure": {"cell": {"a": 6.06, "c": 14.317}, "sites": [["Mg", "3a", 0, 0, 0], ["Zn", "6c", 0, 0, 0.3827], ["Rh", "9d", 0.5, 0, 0.5], ["O", "6c", 0, 0, 0.2412], ["O", "18h", 0.1544, 0.8456, 0.0889]], "relaxed_in": "r²SCAN", "starting_structure": "a guess, made by putting other elements into another crystal's structure, and relaxing or resizing it with learned potentials"}, "values": {"band_gap_eV": 0.0, "sizes_of_the_largest_moments_within_atomic_spheres_μB": {"Rh": 0.19}}, "ground_state": {"method": "r²SCAN", "program": "dft", "energy_above_hull_meV_per_atom": 0, "band_gap_eV": 0.0, "magnetic_order": "antiferromagnetic", "kind_of_order_is_decided_in_this_method": false}, "notes_on_the_results": {"notes": ["The bands touch, cross or nearly do, so any gap is under 0.05 eV.", "The band edges aren't followed once the gap has closed, so how far the bands overlap or have crossed is unknown.", "The remaining notes are on the crystal's structure and ground state.", "The magnetic order is undecided, since the lowest states are too close to rank with confidence.", "The ground state's Fermi level lies about 0.2 eV below a gap of about 1.3 eV, with 2 holes between them for every 28 atoms."]}, "run_times": {"this_property": ["HSE06 single point with band energies (28 atoms, 49 k-points, bands at 4 k-points, spin-polarised): 2.1 min on 16 vCPUs (AMD EPYC).", "PBEsol+U single point (28 atoms, 16 k-points, spin-polarised): 9 s on 4 vCPUs (AMD EPYC).", "HSE06 single point (28 atoms, 49 k-points, spin-polarised): 58 s on 16 vCPUs (AMD EPYC).", "Together these used 49 vCPU-minutes."]}}